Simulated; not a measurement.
{"material": "amorphous Si₀.₅Y₀.₅O₁.₅N₀.₁₇ on 4H-SiC", "family": "amorphous insulators on GaN and silicon carbide", "design": {"channel": "4H-SiC", "host": "Si", "guest": "Y", "share": 0.5, "nitrogen": 0.1}, "what": "one cell of amorphous Si₀.₅Y₀.₅O₁.₅N₀.₁₇", "formula": "Y21N7O63Si21", "method": "Quenched from the melt with the learned potential PET-MAD, which also gave the vibrations, and relaxed with its cell in r²SCAN (our DFT code). The gap with vibrations is from one snapshot, so its difference from the gap at rest is noisy. A gap is at Γ. It passes over one filled level for every 20 anions, and up to as many empty ones that are spread over fewer than ten atoms. The optical permittivity is from r²SCAN in VASP.", "check_against_measurements": {"summary": "Barriers for holes were compared with 18 photoemission values from three groups, mostly of simple oxides on GaN. A change of insulator within one group's values was 0.63 eV off, against 1.03 eV for predicting no change, but among the metal oxides alone it was hardly better than predicting no change. Barriers for electrons failed the same check (1.6 eV off, no better than no change), and oxynitrides, the interface's own dipole and the other properties are unchecked.", "properties": {"barrier for holes": {"bar": "missed, with an error in a change of 0.63 eV, where 0.5 was allowed and predicting no change gives 1.03", "least_change_taken_as_resolved": "0.65 eV"}}, "failed": {"barrier for electrons": "an error in a change of 1.63 eV, against a bar of 0.50 and 1.60 for predicting no change"}}, "known_limit": "Against 12 measured cases on GaN and SiC, ten of this method's conduction edges were within about 0.8 eV, as often high as low. MgO's was about 3 eV too low, and that of an oxide of Al and Ti 1.5 eV too high. So a change in the barrier for electrons between insulators was no better than predicting none.", "caveats": ["By our own rule, a cell is partly crystallised if its cations' strongest Bragg peak is over half a perfect crystal's. Glassy ones have 0.15 to 0.4 of it, and some lie between.", "The hybrid's gaps of these glasses can miss those of real films by about 2 eV either way. Silica's is 9.9 eV against a measured 8.9 (Afanas'ev and Stesmans, 2000), and MgO's barriers on GaN are 2.3 eV for holes and 0.1 for electrons, against a measured 1.2 and 2.8 (Supardan and colleagues, 2019)."], "quench_ps": 14.1, "partly_crystallised": false, "density_g_cm3": 3.786, "optical_permittivity_zz": 3.148, "gap_ev": {"r2scan": 4.392, "hse06": 5.321, "dielectric_dependent_pbe0": 6.654, "dielectric_dependent_pbe0_with_vibrations": 6.439}, "cations": {"Si": {"anions_around": 4.0, "median_bond_angstrom": 1.639}, "Y": {"anions_around": 6.286, "median_bond_angstrom": 2.312}}, "largest_force_left_ev_angstrom": 0.015, "structure_from_learned_potential": {"lattice_angstrom": [[11.669, 0.0, 0.0], [0.0, 11.669, 0.0], [0.0, 0.0, 11.669]], "sites_fractional": [["O", 0.1377, 0.1909, 0.8877], ["O", 0.7468, 0.3627, 0.5807], ["O", 0.3091, 0.9162, 0.3214], ["O", 0.9376, 0.4607, 0.6884], ["Si", 0.9261, 0.2496, 0.1124], ["Si", 0.559, 0.8447, 0.4706], ["Si", 0.7116, 0.7075, 0.5923], ["Y", 0.7904, 0.3055, 0.3886], ["O", 0.2303, 0.0026, 0.8174], ["O", 0.6831, 0.3711, 0.2421], ["N", 0.0119, 0.132, 0.1058], ["Y", 0.5505, 0.342, 0.6652], ["O", 0.4496, 0.3481, 0.5124], ["O", 0.6891, 0.128, 0.4164], ["O", 0.6541, 0.3867, 0.8179], ["Y", 0.0473, 0.5636, 0.8316], ["Si", 0.41, 0.8243, 0.3281], ["O", 0.819, 0.247, 0.0254], ["N", 0.4044, 0.7226, 0.2274], ["Si", 0.2794, 0.1002, 0.7184], ["O", 0.0233, 0.5976, 0.0454], ["Si", 0.94, 0.489, 0.0521], ["O", 0.5642, 0.0809, 0.9128], ["Si", 0.5667, 0.7549, 0.796], ["O", 0.4187, 0.6177, 0.9949], ["O", 0.2836, 0.6246, 0.6962], ["Si", 0.2943, 0.6288, 0.2474], ["O", 0.5698, 0.1062, 0.144], ["O", 0.6026, 0.6726, 0.8985], ["O", 0.9272, 0.2017, 0.4805], ["O", 0.597, 0.6975, 0.6706], ["O", 0.2645, 0.545, 0.1379], ["O", 0.2645, 0.2281, 0.4235], ["Si", 0.0356, 0.5066, 0.4321], ["O", 0.8021, 0.8005, 0.6483], ["O", 0.9179, 0.2327, 0.7274], ["N", 0.2274, 0.5211, 0.9065], ["O", 0.8951, 0.2561, 0.249], ["O", 0.2363, 0.7415, 0.0177], ["Y", 0.2417, 0.0308, 0.4612], ["Y", 0.9083, 0.9641, 0.0718], ["Y", 0.2154, 0.3765, 0.2933], ["O", 0.9006, 0.4581, 0.4611], ["Y", 0.2497, 0.6446, 0.5093], ["O", 0.0071, 0.9127, 0.6878], ["N", 0.6709, 0.7509, 0.4597], ["O", 0.4627, 0.1312, 0.4348], ["O", 0.8755, 0.8391, 0.8599], ["Y", 0.2673, 0.8222, 0.7355], ["O", 0.4119, 0.3126, 0.2911], ["Y", 0.283, 0.3095, 0.9275], ["Si", 0.7101, 0.4999, 0.1972], ["Y", 0.007, 0.6781, 0.2218], ["O", 0.0393, 0.967, 0.9116], ["O", 0.3599, 0.191, 0.7836], ["O", 0.1805, 0.4195, 0.7255], ["O", 0.9997, 0.3678, 0.0845], ["Y", 0.2164, 0.8677, 0.1516], ["Si", 0.8409, 0.4671, 0.5905], ["O", 0.5124, 0.9048, 0.0595], ["Y", 0.068, 0.2938, 0.6248], ["Y", 0.5317, 0.2862, 0.1564], ["O", 0.2102, 0.0418, 0.0425], ["Si", 0.2839, 0.5051, 0.7695], ["O", 0.0877, 0.7521, 0.8171], ["O", 0.6938, 0.7836, 0.2217], ["O", 0.6536, 0.8656, 0.8065], ["Y", 0.5324, 0.0209, 0.7425], ["O", 0.7099, 0.5795, 0.3112], ["N", 0.0642, 0.632, 0.4944], ["O", 0.1795, 0.142, 0.6334], ["Y", 0.5483, 0.7274, 0.0884], ["Si", 0.5879, 0.0184, 0.0306], ["O", 0.7866, 0.0173, 0.7411], ["O", 0.0335, 0.8482, 0.1437], ["Si", 0.1464, 0.0589, 0.9157], ["O", 0.7213, 0.9783, 0.0581], ["O", 0.4472, 0.3447, 0.0084], ["O", 0.4307, 0.7758, 0.4637], ["Si", 0.5809, 0.096, 0.507], ["Si", 0.4004, 0.2591, 0.4209], ["Y", 0.9846, 0.094, 0.3284], ["Si", 0.7423, 0.7152, 0.3332], ["Si", 0.7842, 0.8848, 0.7617], ["Si", 0.2818, 0.6113, 0.0095], ["O", 0.4462, 0.82, 0.7856], ["O", 0.3023, 0.5395, 0.3539], ["O", 0.898, 0.4791, 0.9193], ["Y", 0.6805, 0.986, 0.2509], ["Si", 0.0076, 0.8654, 0.8145], ["O", 0.4094, 0.4442, 0.7778], ["O", 0.0666, 0.9733, 0.4418], ["Y", 0.8062, 0.1461, 0.6153], ["N", 0.604, 0.1667, 0.6321], ["N", 0.5816, 0.9565, 0.5526], ["O", 0.8585, 0.9907, 0.2521], ["O", 0.84, 0.5195, 0.1457], ["Si", 0.1547, 0.1414, 0.1354], ["O", 0.185, 0.714, 0.2726], ["O", 0.5336, 0.8945, 0.3365], ["O", 0.1692, 0.0875, 0.262], ["O", 0.2064, 0.8184, 0.5631], ["Y", 0.539, 0.4877, 0.9252], ["O", 0.8781, 0.7339, 0.3533], ["O", 0.0527, 0.5017, 0.2927], ["Y", 0.0145, 0.8179, 0.5243], ["Y", 0.8213, 0.322, 0.8549], ["O", 0.7741, 0.587, 0.5945], ["O", 0.3531, 0.0062, 0.6453], ["O", 0.1183, 0.3996, 0.4706], ["O", 0.6164, 0.531, 0.1015], ["O", 0.2203, 0.2627, 0.1189]]}, "structure_after_r2scan": {"lattice_angstrom": [[11.888, -0.06, -0.17], [-0.06, 11.327, -0.211], [-0.17, -0.211, 11.611]], "sites_fractional": [["O", 0.1279, 0.186, 0.8856], ["O", 0.7475, 0.4236, 0.5714], ["O", 0.3127, 0.9176, 0.3286], ["O", 0.9604, 0.4767, 0.6748], ["Si", 0.9188, 0.2401, 0.1187], ["Si", 0.5628, 0.8559, 0.4743], ["Si", 0.7249, 0.7309, 0.5968], ["Y", 0.7969, 0.2995, 0.4042], ["O", 0.2241, 0.9906, 0.8108], ["O", 0.6847, 0.3602, 0.2544], ["N", 0.0083, 0.1245, 0.1101], ["Y", 0.578, 0.3824, 0.6513], ["O", 0.4502, 0.3598, 0.5183], ["O", 0.7177, 0.1099, 0.4308], ["O", 0.6475, 0.379, 0.8267], ["Y", 0.033, 0.5569, 0.8412], ["Si", 0.4157, 0.8292, 0.3272], ["O", 0.8128, 0.2205, 0.0307], ["N", 0.4045, 0.7259, 0.2221], ["Si", 0.2742, 0.0963, 0.7214], ["O", 0.9998, 0.5897, 0.0361], ["Si", 0.9192, 0.4734, 0.0408], ["O", 0.5731, 0.0993, 0.9204], ["Si", 0.5665, 0.7454, 0.7956], ["O", 0.4177, 0.6239, 0.991], ["O", 0.2656, 0.607, 0.6805], ["Si", 0.2949, 0.6307, 0.2384], ["O", 0.5767, 0.1087, 0.1497], ["O", 0.606, 0.6699, 0.903], ["O", 0.9375, 0.1937, 0.4854], ["O", 0.6244, 0.6847, 0.6773], ["O", 0.2588, 0.5555, 0.1206], ["O", 0.2852, 0.21, 0.4304], ["Si", 0.0478, 0.4993, 0.4209], ["O", 0.7766, 0.8528, 0.6574], ["O", 0.912, 0.2272, 0.7171], ["N", 0.2246, 0.5274, 0.8929], ["O", 0.8909, 0.2486, 0.2563], ["O", 0.2369, 0.7557, 0.9888], ["Y", 0.2386, 0.0199, 0.4762], ["Y", 0.9025, 0.9549, 0.0678], ["Y", 0.2234, 0.3632, 0.3002], ["O", 0.9134, 0.4647, 0.4531], ["Y", 0.2614, 0.6578, 0.5026], ["O", 0.9749, 0.937, 0.6848], ["N", 0.6768, 0.763, 0.4627], ["O", 0.5035, 0.15, 0.4239], ["O", 0.8592, 0.8499, 0.8645], ["Y", 0.2597, 0.7915, 0.7684], ["O", 0.4103, 0.3145, 0.2947], ["Y", 0.2697, 0.3109, 0.9305], ["Si", 0.7062, 0.4897, 0.2031], ["Y", 0.0096, 0.6721, 0.2256], ["O", 0.0354, 0.9609, 0.9082], ["O", 0.3525, 0.1822, 0.8033], ["O", 0.1983, 0.3824, 0.7298], ["O", 0.986, 0.3607, 0.0878], ["Y", 0.2118, 0.8742, 0.1545], ["Si", 0.8618, 0.502, 0.5813], ["O", 0.504, 0.9097, 0.0473], ["Y", 0.0629, 0.2913, 0.6249], ["Y", 0.5259, 0.2919, 0.1595], ["O", 0.2062, 0.0394, 0.037], ["Si", 0.2834, 0.4931, 0.7601], ["O", 0.053, 0.7491, 0.7898], ["O", 0.6913, 0.7836, 0.2259], ["O", 0.6297, 0.8769, 0.8157], ["Y", 0.5258, 0.0631, 0.7427], ["O", 0.7162, 0.5777, 0.3162], ["N", 0.081, 0.634, 0.4717], ["O", 0.1716, 0.1331, 0.6372], ["Y", 0.5489, 0.7328, 0.0866], ["Si", 0.5884, 0.0214, 0.031], ["O", 0.7713, 0.0503, 0.7873], ["O", 0.0329, 0.8425, 0.1406], ["Si", 0.1435, 0.0516, 0.909], ["O", 0.7149, 0.9659, 0.0562], ["O", 0.4327, 0.3438, 0.0121], ["O", 0.4385, 0.7797, 0.4626], ["Si", 0.6042, 0.108, 0.5143], ["Si", 0.4138, 0.2592, 0.4246], ["Y", 0.9899, 0.0862, 0.3249], ["Si", 0.7459, 0.7184, 0.3364], ["Si", 0.7576, 0.9113, 0.7877], ["Si", 0.2831, 0.6203, 0.9969], ["O", 0.4382, 0.7775, 0.7716], ["O", 0.3044, 0.5413, 0.3437], ["O", 0.8864, 0.4433, 0.9066], ["Y", 0.6859, 0.9901, 0.2539], ["Si", 0.9843, 0.871, 0.8041], ["O", 0.4156, 0.4565, 0.771], ["O", 0.063, 0.9621, 0.4435], ["Y", 0.8506, 0.0862, 0.6138], ["N", 0.6272, 0.1932, 0.6352], ["N", 0.5816, 0.9699, 0.5642], ["O", 0.86, 0.9837, 0.2474], ["O", 0.8237, 0.5093, 0.135], ["Si", 0.1485, 0.1367, 0.1333], ["O", 0.1879, 0.7173, 0.2638], ["O", 0.537, 0.9031, 0.3391], ["O", 0.1696, 0.0744, 0.2554], ["O", 0.205, 0.8243, 0.5856], ["Y", 0.5316, 0.4793, 0.9286], ["O", 0.8803, 0.738, 0.3538], ["O", 0.0623, 0.4882, 0.2819], ["Y", 0.0195, 0.8063, 0.5303], ["Y", 0.7877, 0.2627, 0.85], ["O", 0.833, 0.644, 0.5925], ["O", 0.3589, 0.0221, 0.6405], ["O", 0.1223, 0.3883, 0.4662], ["O", 0.6023, 0.5133, 0.1146], ["O", 0.2116, 0.2627, 0.1241]]}, "run_times": ["r²SCAN and HSE06 on the channel's crystal in our DFT code (8 atoms): 8 s on 16 vCPUs (Intel Xeon).", "melt, quench and vibrations of the glass with PET-MAD, 6 runs (112 atoms): 2,660 to 3,033 s each on 4 vCPUs (AMD EPYC).", "r²SCAN relaxation of the glass in our DFT code, 6 runs (112 atoms): 192 to 630 s each on 16 vCPUs (AMD EPYC, Intel Xeon).", "levels of the glass in our DFT code, once with HSE06 and twice with dielectric-dependent PBE0, 6 runs (112 atoms): 183 to 418 s each on 16 vCPUs (AMD EPYC, Intel Xeon).", "melt and quench of the insulator on the channel with PET-MAD, 10 runs (281 atoms): 940 to 2,729 s each on 16 vCPUs (AMD EPYC, Intel Xeon).", "r²SCAN relaxation of the stack in our DFT code, 10 runs (377 atoms): 200 to 471 s each on 16 vCPUs (AMD EPYC, Intel Xeon)."]}